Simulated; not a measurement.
{"formula": "Fe3Al5", "space_group": "P4/mmm", "property": "magnetic moments under pressure", "method": {"name": "r²SCAN, from cells of slightly less and more volume with the shape and atoms relaxed, at 0 K", "program": "dft", "known_error": "In our tests of r²SCAN on three strongly magnetic metals, the net moment's fall with pressure was within 12% of the measured one in two of them, but three times too small in YFe₂, and in 29 crystals whose d ln m/d ln V was 1 or more, another meta-GGA found no magnetic order in half, and typically differed by a factor of two in the rest."}, "notes": ["The remaining notes are on the crystal's structure and ground state.", "r²SCAN puts the magnetic metals Cr, Fe and Co too low in energy beside many of their compounds, so one that has been made can seem unstable, most of all where that element is among its competing phases.", "r²SCAN can give a metal moments that are too large, or that the real one lacks, and can choose the wrong order."], "values": {"log_moment_slope_with_log_volume": 5.67, "hydrostatic_bulk_modulus_GPa": 123}, "structure": {"cell": {"a": 2.967, "c": 11.348}, "sites": [["Fe", "1a", 0, 0, 0], ["Fe", "2h", 0.5, 0.5, 0.3729], ["Al", "1b", 0, 0, 0.5], ["Al", "2g", 0, 0, 0.2638], ["Al", "2h", 0.5, 0.5, 0.1149]], "relaxed_in": "r²SCAN", "starting_structure": "a guess, made by putting other elements into another crystal's structure, and relaxing or resizing it with learned potentials"}, "ground_state": {"method": "r²SCAN", "program": "dft", "energy_above_hull_meV_per_atom": 33, "magnetic_order": "antiferromagnetic"}, "notes_on_the_results": {"notes": ["With 2% less and more volume (steps of 0.02 in ln V), and the shape and atoms relaxed, in the same magnetic order, the pressure changes by +2.57 and −2.36 GPa, which is a bulk modulus of 123 GPa. Each 1% of volume changes a by 0.34% and c by 0.31%.", "The integral of the spin density's size, which is 0.47 μB per atom, changes by −12.09% when squeezed and by +10.59% when stretched, so d ln m/d ln V is 5.67."]}, "run_times": {"this_property": ["r²SCAN relaxation in a fixed cell, 5 runs (16 atoms, 432 k-points, spin-polarised): from 13 s (1 step) to 31 s (4 steps) on 16 vCPUs (AMD EPYC), summing to 1.8 min."]}}